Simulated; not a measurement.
{"formula": "NbNiTe2", "space_group": "P2_1/c", "property": "relaxed structure and formation energy", "method": {"name": "r²SCAN+rVV10", "program": "dft", "known_error": "On layered crystals in our tests, it missed measured formation enthalpies by 0.08 eV per atom and volumes by 1.9% on average. Its competing phases and elements may have used any of our builds. Put on one zero, their energies agreed within 0.13 meV per atom in nine of ten, but about one magnetic run in fifty ended in another state."}, "notes": ["A learned potential took the relaxation's first steps, and DFT finished it. No distortion of lower symmetry was looked for, except any that an order of spins or orbitals brings, so the crystal may be unstable against one.", "The values with spin–orbit coupling rest on a further run, with no atom moved. All the others leave it out.", "The hull is built from a list of measured and predicted phases of these elements, in the same method. Most of those were relaxed by a learned potential and then loosely by DFT, which in a few left the potential's cell as it was.", "In our tests the cohesive energies of 22 transition metals missed by 0.4 eV per atom on average, and a compound carries its elements' errors in proportion.", "The states at the Fermi level are averaged over about 0.1 eV.", "A label such as Te1 counts that element's sites, in the structure's order.", "The formation energy is relative to ferromagnetic fcc Ni, bcc Nb and trigonal Te."], "values": {"formation_energy_eV_per_atom": -0.494, "energy_above_hull_meV_per_atom": 0, "cohesive_energy_eV_per_atom": 4.67, "band_gap_eV": 0.0, "states_at_fermi_level_per_eV_per_atom": 0.44, "unenhanced_sommerfeld_coefficient_mJ_per_K2_per_mol_of_atoms": 1.04, "density_g_per_cm3": 7.41, "volume_Å3_per_atom": 22.79, "magnetic_order": "none", "formation_energy_with_spin_orbit_eV_per_atom": -0.487, "band_gap_with_spin_orbit_eV": 0.0, "states_at_fermi_level_with_spin_orbit_per_eV_per_atom": 0.44, "dimensions_of_bonding": 2, "is_polar": false, "nearest_neighbours_Å": {"Ni–Ni": 2.5, "Ni–Te": 2.54, "Ni–Nb": 2.66}, "neighbours": {"Ni": "1 Ni at 2.50 Å, 4 Te at 2.54 to 2.58 Å and 4 Nb at 2.66 to 2.92 Å", "Nb": "4 Ni at 2.66 to 2.92 Å, 5 Te at 2.78 to 3.09 Å and 3 Nb at 3.23 Å [1 more Te at 3.42 Å]", "Te1": "2 Ni at 2.57 and 2.58 Å and 3 Nb (1 at 2.78, 1 at 2.79 and 1 at 3.09 Å)", "Te2": "2 Ni at 2.54 and 2.55 Å and 2 Nb at 2.80 and 2.85 Å"}, "lowest_mixture_of_other_formulas": [{"formula": "NbNi2Te3", "space_group": "P2_1/m", "share_of_atoms": 0.5, "formation_energy_eV_per_atom": -0.421, "structure_is_by_analogy": true}, {"formula": "Nb3Te4", "space_group": "P6_3/m", "share_of_atoms": 0.292, "formation_energy_eV_per_atom": -0.561, "structure_is_from": "the Materials Project"}, {"formula": "NbNi2Te2", "space_group": "Pnma", "share_of_atoms": 0.208, "formation_energy_eV_per_atom": -0.401, "structure_is_by_analogy": true}], "energy_above_that_mixture_meV_per_atom": -36}, "structure": {"cell": {"a": 8.291, "b": 6.281, "c": 7.927, "beta": 117.95}, "sites": [["Ni", "4e", 0.1184, 0.1431, 0.0584], ["Nb", "4e", 0.0111, 0.51, 0.802], ["Te", "4e", 0.2213, 0.748, 0.625], ["Te", "4e", 0.3163, 0.2478, 0.9061]], "relaxed_in": "r²SCAN+rVV10", "before_relaxation": {"source": "a calculated one from the Open Quantum Materials Database", "space_group": "P2_1/c", "cell": {"a": 8.598, "b": 6.317, "c": 7.998, "beta": 117.23}, "sites": [["Ni", "4e", 0.1131, 0.1443, 0.0561], ["Nb", "4e", 0.013, 0.5123, 0.8037], ["Te", "4e", 0.2152, 0.7492, 0.6267], ["Te", "4e", 0.3047, 0.2475, 0.901]]}}, "notes_on_the_results": {"notes": ["Through its 4 Te, Ni shares edges with 1 Ni and 4 Nb, and corners with 2 Ni (Ni–Te–Ni 111°) and 2 Nb. Through its 5 Te, Nb shares edges with 4 Ni and 3 Nb, and corners with 2 Ni and 2 Nb (Nb–Te–Nb 116°).", "The strongest bonds, judged by their lengths, form layers, and the shortest contact between those is Te–Te at 3.89 Å.", "Another structure of this formula, one built by analogy with a form of CoNbTe₂, in space group Cmce, lies 1 meV per atom above the crystal, which counts as a tie, and has nearly the same volume.", "No lower state came from starting with parallel or opposed spins."]}, "run_times": {"relaxation_and_ground_state": ["The learned potential PET-OMat, first guess at the structure, which DFT may not use (16 atoms): 9 s on 4 vCPUs (AMD EPYC).", "r²SCAN+rVV10 single point, 17 runs: from 8 s (16 atoms, 96 k-points, light settings) to 46 s (32 atoms, 45 k-points, spin-polarised, light settings) on 16 vCPUs (AMD EPYC), summing to 6.2 min.", "r²SCAN+rVV10 relaxation, 2 runs (16 atoms): 23 s (240 k-points, 2 steps) and 47 s (120 k-points, 10 steps) on 16 vCPUs (AMD EPYC).", "r²SCAN+rVV10 single point with band energies (16 atoms, 120 k-points, bands at 199 k-points): 36 s on 16 vCPUs (AMD EPYC).", "r²SCAN+rVV10 single point with density of states (16 atoms, 75 k-points, 600-point k-mesh for the density of states): 23 s on 16 vCPUs (AMD EPYC).", "r²SCAN+rVV10+SOC single point with density of states (16 atoms, 75 k-points, 600-point k-mesh for the density of states): 1.8 min on 16 vCPUs (AMD EPYC).", "Together these used 2.7 vCPU-hours."]}}